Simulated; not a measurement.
{"title": "AsH₂C(CH₃)₃(g) → AsHC(CH₃)₃* + H*, at two bonded surface atoms (bare Ga and bare P) on GaP(110)", "sort": "dissociative adsorption", "process": "epitaxy on GaP from the vapour, or its doping, pretreatment or contamination", "equation": "AsH₂C(CH₃)₃(g) → AsHC(CH₃)₃* + H*", "surface": "GaP(110): unreconstructed, and the face of cleavage rather than the usual one of growth. It is clean. The site is two bonded surface atoms (Ga and P), which are bare. In the equation, * marks a group on the surface.", "molecules": ["tert-butylarsine"], "series": [{"series": "dissociative adsorption, as the reaction changes (crystal: GaP; face: (110); cover of the other sites: none; at two bonded surface atoms (bare Ga and bare P))", "what_changes": "the reaction", "here": "AsH₂C(CH₃)₃(g) → AsHC(CH₃)₃* + H*"}, {"series": "dissociative adsorption, as the crystal changes (reaction: AsH₂C(CH₃)₃(g) → AsHC(CH₃)₃* + H*; face: (110); cover of the other sites: none; site: two bonded surface atoms)", "what_changes": "the crystal", "here": "GaP, at two bonded surface atoms (bare Ga and bare P)"}, {"series": "dissociative adsorption, as the face changes (reaction: AsH₂C(CH₃)₃(g) → AsHC(CH₃)₃* + H*; crystal: GaP; cover of the other sites: none)", "what_changes": "the face", "here": "(110), at two bonded surface atoms (bare Ga and bare P)"}], "method": {"slab": "The slab has 5 atomic layers, and was built at the bulk's r²SCAN+rVV10 lattice constants. Its lowest layer is held, as is the underside's ending of H. The top's reconstruction and cover were chosen, and weren't tested against others. For this record DFT relaxed all but the 24 held atoms of the slab's 72 (Ga₃₀P₃₀H₁₂), in a periodic cell of 11.53 by 10.87 Å at 90° (1.25 nm²) that is 27.5 Å high. Any DFT that went into making the slab beforehand, as for its lattice constants, was done in our DFT code, another plane-wave PAW code.", "dft": "Plane-wave PAW DFT in VASP 6.6.1, with a cutoff of 500 eV, a 2×2 mesh of k-points shifted from Γ by 0.5 and 0.5 of a step, Gaussian smearing of 0.02 eV and a dipole correction. Each gas is one molecule in a box, at the same cutoff. The PAW datasets are VASP's As_d, C_GW_new, Ga_d, H_GW and P_h, whose projectors are applied in real space on slabs. Structures were converged on r²SCAN+rVV10's own forces, to 0.03 eV/Å unless a doubt says otherwise, by our optimiser, in which a learned potential only chooses the next point. Each energy is then a single point from a fresh start, with its total moment held at a whole number. Where a closed shell on a slab had orbitals that polarise easily, or a narrow gap, a start with opposed moments was tried too, and a triplet if that won, if the gap was narrow or, in r²SCAN+rVV10, if one atom had filled and empty levels close together. A molecule with a small gap was tried at other total moments. Other methods began from r²SCAN+rVV10's moments, and on a slab kept an open shell's total. The lowest state is given, and that search can miss a lower one. The values in HSE06-D3(BJ), rev-vdW-DF2 and RPBE are such single points on r²SCAN+rVV10's structures, and not those methods' own minima or saddles. RPBE has no dispersion term, so can put a state that dispersion binds, as it does a large adsorbed molecule, far too high. Short launches in RPBE start each run, seed its spins, and print the charges of r²SCAN+rVV10's orbitals, which they then hold still. Their energies and forces, of which VASP can warn, aren't used.", "search": "Paths were searched with the potential PET-MAD (PET-MAD-S 1.6, learned from r²SCAN without spin), with D3(BJ) added. From 2 choices of reacting atoms it relaxed 112 poses with the bonds half made, tried to climb from 16 of them to saddles, and drove the bonds from 10 other starts, and found 21 paths, repeats included. The choices were of these sorts: AsHC(CH₃)₃ goes to the Ga atom and H to the P atom; AsHC(CH₃)₃ goes to the P atom and H to the Ga atom. 3 of the lowest paths were then tried in DFT. The record gives one that runs downhill from the gas if there is one, and otherwise the lowest, preferring those without side reactions. Each saddle has a negative curvature in DFT, and was followed down on both sides. A lower path, or another reaction altogether, may exist. Any barrier between the gas and the path's start wasn't searched for in DFT.", "zero_point_terms": "They are harmonic, from the vibrations of 10 atoms at and around the reacting bonds, with all the others held. Each is for r²SCAN+rVV10's own states, and needn't suit a method whose value is between others. None is given for a value whose free molecule isn't wholly among those atoms. DFT's are from central differences of 0.03 Å, which soften the turning of an X–H, so that a free H₂'s or HF's reads up to about 200i cm⁻¹. "}, "known_errors": ["This sort of step missed our check against measurements. Against 3 measured activation energies of hydrides' and HCl's sticking on Si(001) and Ge(001), with zero-point terms added and the lowest of our mechanisms for each, r²SCAN+rVV10 was off by 0.33 eV on average (98% of their mean size), and too low in each. On the same structures the error was 0.26 eV (77%) in HSE06-D3(BJ), 0.21 eV (62%) in rev-vdW-DF2, 0.19 eV (57%) in RPBE. An apparent activation energy of sticking is only a rough measure of the saddle's energy from the gas. These checks, and any counts of repeated searches, are from calculations in our DFT code, another code. On our DFT code's structures for 81 cases, VASP's barriers and energies differed from that code's by a mean 0.016 eV in r²SCAN+rVV10 (1.4% of their mean size), by 0.009 eV or less in HSE06-D3(BJ) and RPBE (under 1%), and by 0.031 eV in rev-vdW-DF2 (3%). In the 38 quickest of 64 cases that were repeated whole, r²SCAN+rVV10's values differed by a median 0.013 eV (1%). But three of those searches ended with another path or site, and had values up to fourfold, or 1.5 eV, apart.", "In 94 random steps of this kind, a second search with two to four times the tries found a path more than 0.1 eV lower, or one with no barrier, in 6, where barriers averaged 1.0 eV. Six slower ones hadn't ended, and neither search can find a mechanism that wasn't among its routes.", "In our DFT code, a finer k-mesh moved barriers and reaction energies by under 0.01 eV on average (under 1%), and by 0.17 eV at most.", "Energies are electronic ones, extrapolated to no smearing, with no zero-point, thermal or entropy terms and no spin–orbit coupling. They hold for this slab and coverage, and the slab's size wasn't varied for this case."], "reacting_bonds": {"site_and_mechanism": "AsHC(CH₃)₃ goes to the Ga atom and H to the P atom", "bonds_to_form": ["As73–Ga5", "H87–P2"], "bonds_to_break": ["As73–H87"]}, "outcome": "One saddle was found on the path.", "values": [{"quantity": "barrier", "definition": "The energy of the saddle less that of the adsorbed complex. The path itself starts 0.09 eV above the latter, and no barrier between those two was calculated.", "eV": {"r²SCAN+rVV10": 1.08, "HSE06-D3(BJ)": 1.17, "rev-vdW-DF2": 1.02, "RPBE": 1.0}, "agreement": "The slab's 3 methods with dispersion span 0.15 eV, or 14% of r²SCAN+rVV10's value.", "zero_point_term_to_add_eV": {"r²SCAN+rVV10": -0.1}}, {"quantity": "saddle's energy from the gas", "definition": "The energy of the saddle less that of the reactants apart. It's negative where the saddle lies below the gas's level.", "eV": {"r²SCAN+rVV10": -0.01, "HSE06-D3(BJ)": -0.14, "rev-vdW-DF2": 0.1, "RPBE": 0.88}, "agreement": "The slab's 3 methods with dispersion disagree on the sign, and span 0.24 eV."}, {"quantity": "reverse barrier", "definition": "The energy of the saddle less that of the path's end.", "eV": {"r²SCAN+rVV10": 1.12, "HSE06-D3(BJ)": 1.2, "rev-vdW-DF2": 1.11, "RPBE": 1.06}, "agreement": "The slab's 3 methods with dispersion span 0.09 eV, or 8% of r²SCAN+rVV10's value.", "zero_point_term_to_add_eV": {"r²SCAN+rVV10": -0.1}}, {"quantity": "adsorption energy", "definition": "The energy of the adsorbed complex less that of the reactants apart. It's negative where the gas binds, before it reacts. Only places near the reacting sites were searched.", "eV": {"r²SCAN+rVV10": -1.08, "HSE06-D3(BJ)": -1.31, "rev-vdW-DF2": -0.92, "RPBE": -0.12}, "agreement": "The slab's 3 methods with dispersion agree on the sign, and span 0.39 eV, or 36% of r²SCAN+rVV10's value. RPBE, without dispersion, has the same sign as r²SCAN+rVV10."}, {"quantity": "reaction energy", "definition": "The energy of the path's end less that of the reactants apart. It's negative where the step releases energy. The product is the minimum in which this path ends, and may not be the lowest.", "eV": {"r²SCAN+rVV10": -1.13, "HSE06-D3(BJ)": -1.33, "rev-vdW-DF2": -1.01, "RPBE": -0.18}, "agreement": "The slab's 3 methods with dispersion agree on the sign, and span 0.32 eV, or 28% of r²SCAN+rVV10's value. RPBE, without dispersion, has the same sign as r²SCAN+rVV10."}], "rate_constants": {"about": "log₁₀ of rates in s⁻¹ over one saddle at one site, by harmonic transition-state theory. Each takes its method's energies, and r²SCAN+rVV10's quantum vibrations of the atoms that the zero-point terms cover, with those under 50 cm⁻¹ raised to that. The spread is that of the methods with dispersion. It isn't the whole error, since tunnelling, other paths, anharmonic motion and the other atoms' entropy are left out. None is given where a barrier is too low for the theory, or from a molecule that the method binds by under 3kT. They haven't been checked against measurements, and aren't rates of growth or etching.", "tables": [{"of": "From the adsorbed complex over the saddle. The molecule can desorb instead, so this doesn't rank gases by how readily they react.", "rates": [{"celsius": 400, "log10_per_second": {"r²SCAN+rVV10": 5.5, "HSE06-D3(BJ)": 4.8, "rev-vdW-DF2": 6.0, "RPBE": null}, "spread_in_decades": 1.2}, {"celsius": 550, "log10_per_second": {"r²SCAN+rVV10": 6.9, "HSE06-D3(BJ)": 6.3, "rev-vdW-DF2": 7.3, "RPBE": null}, "spread_in_decades": 1.0}, {"celsius": 700, "log10_per_second": {"r²SCAN+rVV10": 7.9, "HSE06-D3(BJ)": 7.4, "rev-vdW-DF2": 8.2, "RPBE": null}, "spread_in_decades": 0.8}]}, {"of": "Backwards from the path's end over the saddle.", "rates": [{"celsius": 400, "log10_per_second": {"r²SCAN+rVV10": 5.1, "HSE06-D3(BJ)": 4.5, "rev-vdW-DF2": 5.2, "RPBE": 5.6}, "spread_in_decades": 0.7}, {"celsius": 550, "log10_per_second": {"r²SCAN+rVV10": 6.6, "HSE06-D3(BJ)": 6.1, "rev-vdW-DF2": 6.6, "RPBE": 6.9}, "spread_in_decades": 0.5}, {"celsius": 700, "log10_per_second": {"r²SCAN+rVV10": 7.6, "HSE06-D3(BJ)": 7.2, "rev-vdW-DF2": 7.6, "RPBE": 7.9}, "spread_in_decades": 0.4}]}]}, "notes": ["HSE06-D3(BJ)'s exact exchange is on VASP's coarser grid (PRECFOCK = Fast). "], "states": {"about": "All of these are r²SCAN+rVV10's, unless a key names another method. An atom's number is its place in the cell, and a bonded neighbour is any atom within about 1.3 times the sum of the covalent radii, which at a saddle can be a mere contact. Energies count from the surface before the step, with any arriving gas far away. An imaginary wavenumber is from DFT's curvature along a direction that the optimiser's model gave, so its size is roughly a lower limit. Stiff vibrations are the harmonic ones above 1300 cm⁻¹, of the atoms around the reacting bonds alone. A slab's gap and edges are those of the whole thin slab at its k-points, surface states and underside included, so they aren't the material's own. Those points omit Γ, so they can overstate even the slab's gap, and serve only to compare states. Where a molecule has no bound empty level, its LUMO is a state of its box. The dipole is the whole cell's, and is positive where its positive end is on top. Bader's charges are from VASP's smooth valence density, in basins that critic2 found, and in tests lay up to 0.23 e from those of our DFT code (about 6% of Si's, and 10% of H's). ", "in_order": [{"state": "the surface before the step", "is": "a minimum", "bonded_neighbours_Å": {"P2": "Ga5 2.31, Ga4 2.31, Ga14 2.37", "Ga5": "P2 2.31, P3 2.31, P17 2.32"}, "bader_charges_e": {"P2": -0.76, "Ga5": 0.8}, "gap_eV": {"r²SCAN+rVV10": 1.87, "HSE06-D3(BJ)": 2.34}, "band_edges_from_the_vacuum_eV": {"r²SCAN+rVV10": {"highest_filled": -5.79, "lowest_empty": -3.92}, "HSE06-D3(BJ)": {"highest_filled": -6.03, "lowest_empty": -3.69}}, "dipole_e_Å": -0.24}, {"state": "the arriving gas", "is": "a molecule of AsC₄H₁₁", "lengths_Å": {"As73–H87": 1.52}, "stiff_vibrations_per_cm": [2152, 2167], "bonded_neighbours_Å": {"As73": "H87 1.52, H88 1.52, C74 2.01", "H87": "As73 1.52"}, "bader_charges_e": {"As73": 0.71, "H87": -0.26}, "homo_lumo_gap_eV": {"r²SCAN+rVV10": 5.73, "HSE06-D3(BJ)": 5.98}}, {"state": "the adsorbed complex", "is": "a minimum off the path, the lowest that was found with the gas whole, which may lie at another site", "energy_eV": -1.08, "lengths_Å": {"As73–H87": 1.51, "As73–Ga5": 2.59, "As73–P2": 3.74}, "stiff_vibrations_per_cm": [2214, 2259], "bonded_neighbours_Å": {"P2": "Ga4 2.30, Ga5 2.35, Ga14 2.35", "Ga5": "P17 2.35, P2 2.35, P3 2.35, As73 2.59", "As73": "H88 1.50, H87 1.51, C74 1.99, Ga5 2.59", "H87": "As73 1.51"}, "bader_charges_e": {"P2": -0.8, "Ga5": 0.82, "As73": 0.69, "H87": -0.22, "sum over the atoms from the gas": 0.2}, "gap_eV": {"r²SCAN+rVV10": 1.89, "HSE06-D3(BJ)": 2.36}, "dipole_e_Å": 0.45}, {"state": "the path's start", "is": "a minimum", "energy_eV": -0.99, "lengths_Å": {"As73–Ga5": 2.6, "H87–P2": 3.25, "As73–H87": 1.51}}, {"state": "the saddle", "is": "a saddle", "energy_eV": -0.01, "lengths_Å": {"As73–Ga5": 2.47, "H87–P2": 1.72, "As73–H87": 1.83}, "angles_deg": {"H87–As73–Ga5": 75, "As73–H87–P2": 120}, "imaginary_wavenumber_per_cm": 755, "stiff_vibrations_per_cm": [2184], "bonded_neighbours_Å": {"P2": "H87 1.72, Ga4 2.31, Ga14 2.36, Ga5 2.40", "Ga5": "P17 2.32, P3 2.35, P2 2.40, As73 2.47", "As73": "H88 1.51, H87 1.83, C74 2.03, Ga5 2.47", "H87": "P2 1.72, As73 1.83"}, "bader_charges_e": {"P2": -0.72, "Ga5": 0.8, "As73": 0.31, "H87": 0.01, "sum over the atoms from the gas": 0.0}, "gap_eV": {"r²SCAN+rVV10": 1.91, "HSE06-D3(BJ)": 2.37}, "dipole_e_Å": 0.22}, {"state": "the path's end", "is": "a minimum", "energy_eV": -1.13, "lengths_Å": {"As73–Ga5": 2.45, "H87–P2": 1.42, "As73–H87": 3.96}, "stiff_vibrations_per_cm": [2163, 2386], "bonded_neighbours_Å": {"P2": "H87 1.42, Ga4 2.33, Ga14 2.36, Ga5 2.46", "Ga5": "P3 2.36, P17 2.40, P2 2.46, As73 2.45", "As73": "H88 1.52, C74 2.03, Ga5 2.45", "H87": "P2 1.42"}, "bader_charges_e": {"P2": -0.15, "Ga5": 0.76, "As73": 0.27, "H87": -0.42, "sum over the atoms from the gas": -0.59}, "gap_eV": {"r²SCAN+rVV10": 1.83, "HSE06-D3(BJ)": 2.31}, "dipole_e_Å": -0.06}]}, "structures": {"about": "Positions in Å of the reacting groups and the atoms that hold them, with the vacuum along +z. The slab is periodic in its plane, so two bonded atoms may be printed a cell apart. The minima and saddles are r²SCAN+rVV10's.", "the path's start": "P2 3.84 1.12 15.15; P3 7.69 1.13 15.18; Ga4 1.92 2.26 14.58; Ga5 5.77 2.43 14.80; Ga14 3.84 -0.04 13.10; P17 5.77 4.00 13.07; As73 5.49 3.44 17.18; C74 6.63 4.34 18.57; C75 6.32 5.83 18.56; H76 6.97 6.33 19.29; H77 6.50 6.28 17.58; H78 5.28 6.02 18.84; C79 6.30 3.73 19.92; H80 6.89 4.23 20.70; H81 5.24 3.87 20.18; H82 6.53 2.66 19.96; C83 8.09 4.07 18.19; H84 8.74 4.52 18.95; H85 8.31 3.00 18.16; H86 8.34 4.52 17.23; H87 5.28 2.12 17.89; H88 4.13 4.02 17.47", "the saddle": "P2 3.86 1.23 15.00; P3 7.68 1.14 15.17; Ga4 1.87 2.30 14.54; Ga5 5.84 2.57 14.87; Ga14 3.84 -0.13 13.06; P17 5.78 4.03 13.06; As73 5.09 3.01 17.17; C74 6.14 3.90 18.66; C75 5.83 5.39 18.63; H76 6.42 5.90 19.40; H77 6.09 5.84 17.66; H78 4.77 5.59 18.82; C79 5.72 3.28 19.98; H80 6.27 3.76 20.80; H81 4.65 3.42 20.17; H82 5.94 2.21 20.01; C83 7.61 3.64 18.37; H84 8.22 4.07 19.18; H85 7.84 2.57 18.31; H86 7.92 4.11 17.43; H87 4.19 1.50 16.66; H88 3.92 3.96 17.01", "the path's end": "P2 3.89 1.36 14.85; P3 7.70 1.10 15.17; Ga4 1.80 2.34 14.56; Ga5 5.94 2.69 15.16; Ga14 3.85 -0.10 12.99; P17 5.78 3.97 13.13; As73 5.33 3.83 17.24; C74 6.78 3.30 18.55; C75 6.49 4.13 19.80; H76 7.21 3.87 20.59; H77 6.58 5.20 19.61; H78 5.49 3.93 20.19; C79 6.63 1.82 18.86; H80 7.34 1.52 19.64; H81 5.63 1.58 19.22; H82 6.83 1.20 17.98; C83 8.18 3.62 18.04; H84 8.92 3.37 18.81; H85 8.42 3.04 17.15; H86 8.29 4.68 17.79; H87 3.69 0.47 15.94; H88 5.99 5.14 16.85"}, "run_times": ["relaxations with the learned potential PET-MAD and D3(BJ) (72 atoms): 32 s on 8 vCPUs (AMD EPYC).", "search for the step's paths with the learned potential PET-MAD and D3(BJ) (88 atoms): 1,270 s on 16 vCPUs (Intel Xeon).", "r²SCAN+rVV10 relaxation in VASP, with the learned potential PET-MAD choosing the steps, 3 runs (72 to 88 atoms): 730 to 1,058 s each on 32 vCPUs (AMD EPYC).", "r²SCAN+rVV10 single point in VASP, after a rough start in RPBE, 6 runs (72 to 88 atoms): 463 to 1,235 s each on 32 vCPUs (AMD EPYC).", "r²SCAN+rVV10 relaxation of a molecule in VASP, with the learned potential PET-MAD choosing the steps (16 atoms): 1,611 s on 8 vCPUs (AMD EPYC).", "r²SCAN+rVV10 single point of a molecule in VASP, after a rough start in RPBE (16 atoms): 206 s on 8 vCPUs (AMD EPYC).", "r²SCAN+rVV10 search for saddles and their ends in VASP, with the learned potential PET-MAD choosing the steps (88 atoms): 10,885 s on 32 vCPUs (AMD EPYC).", "rev-vdW-DF2 single point of a molecule in VASP, after a rough start in RPBE (16 atoms): 117 s on 8 vCPUs (Intel Xeon).", "RPBE single point of a molecule in VASP, after a rough start in RPBE (16 atoms): 42 s on 8 vCPUs (Intel Xeon).", "HSE06-D3(BJ) single point of a molecule in VASP, after a rough start in RPBE (16 atoms): 48 s on 8 vCPUs (Intel Xeon).", "rev-vdW-DF2 single point in VASP, after a rough start in RPBE, 4 runs (72 to 88 atoms): 265 to 391 s each on 32 vCPUs (AMD EPYC).", "RPBE single point in VASP, after a rough start in RPBE, 4 runs (72 to 88 atoms): 210 to 273 s each on 32 vCPUs (AMD EPYC, Intel Xeon).", "HSE06-D3(BJ) single point in VASP, after a rough start in RPBE, 4 runs (72 to 88 atoms): 1,958 to 5,056 s each on 32 vCPUs (AMD EPYC).", "r²SCAN+rVV10 force constants by finite differences in VASP, 4 runs (72 to 88 atoms): 5,580 to 27,071 s each on 32 vCPUs (AMD EPYC).", "r²SCAN+rVV10 force constants by finite differences in VASP (16 atoms): 2,206 s on 8 vCPUs (Intel Xeon)."]}